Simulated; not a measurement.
{"formula": "C12H22CaO14", "space_group": "C2", "property": "Seebeck coefficient against doping and temperature", "of": {"carriers": "holes"}, "method": {"name": "Boltzmann equation at a constant relaxation time, on r²SCAN's bands with spin–orbit coupling and without rVV10", "program": "The DFT code and BoltzTraP2 26.3.1", "known_error": "In our only tests with gaps over 1 eV in r²SCAN, on three oxides and TiCoSb, whose gaps reach 2.2 eV, it fell short of all 14 measured coefficients, typically by a third. Our checks add no k-points between the lines that a note describes, so a value can occasionally be off by several times what they show, above all where many bands cross near an edge, as in a supercell."}, "notes": ["Each mass is that of one parabolic band with as many holes and the same conductivity or Seebeck coefficient.", "While one sign of carrier conducts, the coefficient depends on how the relaxation time changes with energy, and not on its length. The second set of values has scattering in proportion to the density of states, which in doped crystals missed measurements by more, nearly always falling short, and sometimes had the wrong sign.", "Doping only moves the Fermi level in the static crystal's bands, which is crude at 10²¹ per cm³. Phonon drag and polarons are left out, and whether the crystal can be so doped or so heated isn't calculated.", "The remaining notes are on the crystal's structure and ground state.", "The gap in r²SCAN+rVV10 is typically 20 to 30% too narrow, by our tests."], "caution": "Some of these results are doubtful; see the notes after them.", "structure": {"cell": {"a": 15.56, "b": 5.747, "c": 8.988, "beta": 100.54}, "sites": [["Ca", "2a", 0, 0.0054, 0], ["H", "4c", 0.0144, 0.8849, 0.3705], ["H", "4c", 0.0817, 0.5431, 0.0877], ["H", "4c", 0.12, 0.743, 0.8236], ["H", "4c", 0.1151, 0.5696, 0.3626], ["H", "4c", 0.1289, 0.1958, 0.2562], ["H", "4c", 0.1209, 0.9739, 0.4608], ["H", "4c", 0.1163, 0.0625, 0.6648], ["H", "4c", 0.1882, 0.4134, 0.6168], ["H", "4c", 0.2116, 0.9058, 0.1873], ["H", "4c", 0.2242, 0.5286, 0.0865], ["H", "4c", 0.2491, 0.3587, 0.389], ["C", "4c", 0.0801, 0.9279, 0.3529], ["C", "4c", 0.118, 0.7177, 0.2863], ["C", "4c", 0.1201, 0.3129, 0.8392], ["C", "4c", 0.1472, 0.0753, 0.7844], ["C", "4c", 0.2122, 0.7623, 0.2681], ["C", "4c", 0.2467, 0.051, 0.7941], ["O", "4c", 0.064, 0.6771, 0.1435], ["O", "4c", 0.0716, 0.1215, 0.252], ["O", "4c", 0.0956, 0.3185, 0.9651], ["O", "4c", 0.1156, 0.9, 0.8698], ["O", "4c", 0.1248, 0.4842, 0.7541], ["O", "4c", 0.2354, 0.3399, 0.2788], ["O", "4c", 0.2382, 0.3301, 0.5885]], "relaxed_in": "r²SCAN+rVV10", "starting_structure": "a measured one from the Crystallography Open Database"}, "values": {"net_doping_per_cm3": [1e+18, 1e+19, 1e+20, 1e+21], "seebeck_coefficient_microvolt_per_K": {"300 K": [696, 497, 298, 94], "600 K": [761, 563, 365, 173], "900 K": [814, 616, 418, 226]}, "seebeck_coefficient_with_scattering_by_density_of_states_microvolt_per_K": {"300 K": [698, 499, 298, 77], "600 K": [744, 545, 346, 150], "900 K": [806, 607, 410, 221]}, "seebeck_coefficient_by_axis_microvolt_per_K": {"best conducting": {"300 K": [692, 493, 293, 85], "600 K": [752, 553, 355, 162], "900 K": [808, 609, 412, 221]}, "second": {"300 K": [785, 587, 394, 239], "600 K": [845, 646, 448, 241], "900 K": [845, 646, 447, 242]}, "third": {"300 K": [807, 609, 414, 240], "600 K": [898, 700, 501, 300], "900 K": [903, 704, 506, 302]}}, "conductivity_over_relaxation_time_1e18_per_ohm_m_s": {"300 K": [0.0051, 0.051, 0.5, 4.0], "600 K": [0.0034, 0.033, 0.33, 2.8], "900 K": [0.0026, 0.026, 0.26, 2.4]}, "conductivity_over_relaxation_time_by_axis_1e18_per_ohm_m_s": {"best conducting": {"300 K": [0.015, 0.15, 1.4, 11], "600 K": [0.0091, 0.091, 0.89, 7.5], "900 K": [0.0068, 0.068, 0.68, 6.1]}, "second": {"300 K": [0.00053, 0.0053, 0.053, 0.64], "600 K": [0.00081, 0.0081, 0.082, 0.9], "900 K": [0.00083, 0.0083, 0.083, 0.84]}, "third": {"300 K": [7.5e-05, 0.00075, 0.0075, 0.094], "600 K": [0.00015, 0.0015, 0.015, 0.17], "900 K": [0.0002, 0.002, 0.02, 0.21]}}, "fermi_level_below_the_valence_band_top_eV": {"300 K": [-0.17, -0.11, -0.05, 0.03], "600 K": [-0.38, -0.26, -0.14, -0.01], "900 K": [-0.61, -0.43, -0.25, -0.06]}, "conductivity_mass_in_electron_masses": {"300 K": [5.5, 5.5, 5.6, 7.1], "600 K": [8.4, 8.4, 8.5, 9.9], "900 K": [11, 11, 11, 12]}, "seebeck_mass_in_electron_masses": {"300 K": [4.8, 4.8, 4.6, 3.4], "600 K": [4.0, 4.0, 4.0, 3.8], "900 K": [4.0, 4.0, 4.0, 4.0]}, "highest_power_factor_over_relaxation_time_1e10_W_per_m_K2_s": {"300 K": 5.8, "600 K": 8.6, "900 K": 12}, "doping_at_that_power_factor_per_cm3": {"300 K": 3e+20, "600 K": 9e+20, "900 K": 1e+21}, "seebeck_coefficient_at_that_power_factor_microvolt_per_K": {"300 K": 192, "600 K": 182, "900 K": 226}, "gap_of_these_bands_eV": 5.34}, "ground_state": {"method": "r²SCAN+rVV10", "program": "dft", "energy_above_hull_meV_per_atom": 182, "magnetic_order": "none"}, "notes_on_the_results": {"notes": ["The holes are so heavy that they may hop rather than move in bands, which the calculation assumes.", "The bands have a gap of 5.34 eV, against a gap of 5.34 eV without spin–orbit coupling.", "Within 0.3 eV of their top, the valence bands have maxima at the zone-boundary point k = (0.5, 0.5, −0.5) (one valley), at a point near k = (0.01, 0.54, −0.37) (2 valleys, 0.10 eV lower), at the zone-boundary point k = (0.5, 0.5, −0.5) (2 valleys, 0.20 eV lower) and at the zone-boundary point k = (0.5, 0.5, −0.5) (one valley, 0.24 eV lower). Here k is in the reciprocal axes of the conventional cell. Valleys with a barrier of under 15 meV between them count as one. Where two bands cross, the interpolation can make the crossing look like a valley.", "The sums count the calculated bands' states within 1.2 eV of the band edges, with BoltzTraP2's limit on the Fermi function's argument (fd._FD_XMAX) set to 60. For the second set, our script finds the mean squared velocity at each energy in bins of 0.005 meV, on up to eight randomly shifted k-meshes.", "BoltzTraP2 interpolated the bands from 243 k-points that symmetry leaves distinct, and misses further points near the edges by about 1 meV. The crystal's lattice planes lie up to 8.8 Å apart, so each k-point near a band edge was put on a line of 12 across the zone, at right angles to those planes. As a check, the sums were repeated with lines of half as many, and with a Fourier series that is smoother from one line to the next, each time with other random shifts. That changes the given tables of Seebeck coefficients and conductivities by 1% or less, with a coefficient's size taken as at least 86 μV/K and at most 500.", "The values without an axis are for grains of all orientations side by side. In so low a symmetry the axes are the conductivity's principal ones, which are found anew at each doping and temperature. It can conduct under 5% as well along the second and along the third as it does at best, so the coefficient there is of little use.", "The highest power factor is sought among the dopings of 10¹⁷ to 10²¹ per cm³ that give the coefficient the carriers' own sign, and leave the Fermi level within 0.5 eV of the gap. At 900 K it is still rising at one of those limits.", "The remaining notes are on the crystal's structure and ground state.", "Its volume ends 6% smaller than in the measured structure from which it began. The calculation leaves out thermal and zero-point expansion."]}, "run_times": {"this_property": ["r²SCAN single point, 2 runs (49 atoms): 11 s (30 k-points) and 19 s (120 k-points) on 16 vCPUs (AMD EPYC).", "r²SCAN single point with band energies, 2 runs (49 atoms, 30 k-points): 20 s (bands at 55 k-points) and 30 s (bands at 79 k-points) on 16 vCPUs (AMD EPYC).", "r²SCAN+SOC single point with band energies, 2 runs (49 atoms, 30 k-points): 78 s (bands at 36 k-points) and 2.0 min (bands at 83 k-points) on 16 vCPUs (Intel Xeon).", "r²SCAN+SOC single point with band energies (49 atoms, 30 k-points, bands at 170 k-points): 6.5 min on 16 vCPUs (Intel Xeon).", "BoltzTraP2, band interpolation and Boltzmann transport, 3 runs (49 atoms, 28 bands): from 29 s to 32 s (both of those: 243 irreducible k-points) on 4 vCPUs (AMD EPYC), summing to 91 s.", "BoltzTraP2, band interpolation and search for valleys (49 atoms, 28 bands, 79 irreducible k-points): 2 s on 4 vCPUs (Intel Xeon).", "Together these used 3.1 vCPU-hours."]}}